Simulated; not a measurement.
{"formula": "Cs2SeS", "space_group": "P2_1/c", "property": "Bader charges", "method": {"name": "r²SCAN+rVV10, with Bader's analysis of the density", "program": "our DFT code", "known_error": "In our tests on over 100 crystals, our DFT code's and VASP's mean charges of an element differed by 0.01 e in the median, and by about 0.3 e at most, in perchlorates, where our DFT code's match a calculation with all the electrons."}, "notes": ["A Bader charge is not an oxidation state: in a salt it's usually smaller, and in an alloy it also counts how the atoms share the space.", "Our own script averages the atoms' charges, and gives any maximum of the density on a bond between two like atoms of a non-metal or metalloid to those atoms.", "The remaining notes are on the crystal's structure and ground state.", "The gap in r²SCAN+rVV10 is typically 20 to 30% too narrow, by our tests."], "caution": "The crystal's structure or ground state is in some doubt; see the notes after the results.", "values": {"mean_charges_e": {"Cs": 0.78, "Se": -0.6, "S": -0.95}, "mean_basin_volumes_Å3": {"Cs": 39.0, "Se": 38.1, "S": 36.3}}, "structure": {"cell": {"a": 8.595, "b": 5.982, "c": 12.328, "beta": 95.68}, "sites": [["Cs", "4e", -0.0009, 0.2188, 0.1195], ["Cs", "4e", 0.4324, 0.5326, 0.8483], ["Se", "4e", 0.3475, 0.549, 0.5541], ["S", "4e", 0.1929, 0.7117, 0.1404]], "relaxed_in": "r²SCAN+rVV10", "starting_structure": "a calculated one from the Alexandria database"}, "ground_state": {"method": "r²SCAN+rVV10", "program": "our DFT code", "energy_above_hull_meV_per_atom": 39, "magnetic_order": "none"}, "notes_on_the_results": {"notes": ["The basins leave out 3% of the cell, where the density is under 0.001 electrons per bohr³.", "The remaining notes are on the crystal's structure and ground state.", "The crystal's relaxation moved far from the starting structure."]}, "run_times": {"this_property": ["Our DFT code, r²SCAN+rVV10 single point with Bader charges (16 atoms, 60 k-points): 22 s on 16 vCPUs (Intel Xeon)."]}}